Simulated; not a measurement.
{"material": "amorphous TiO₂", "defect": "Mo in place of Ti", "method": "These results are calculated by density functional theory, in the hybrid HSE06 unless a key names another functional. The film is modelled by 6 periodic cells, with no surface, which were chosen from 8 for a low energy and a wide gap. First the learned potential PET-MAD-S 1.6 quenched them from the melt at about 50 K/ps, with springs to keep hot anions from pairing. r²SCAN then aged each by keeping whichever of over 100 local disturbances lowered it, and r²SCAN+rVV10 relaxed it to zero stress. Plain r²SCAN then relaxed its atoms once more. Each site is a random Ti atom of a cell. The film only relaxes about the defect, and isn't melted or annealed with it, so an impurity that was there during growth may be bonded otherwise. Our plane-wave PAW DFT code relaxed each charge at fixed volume and spin, first in r²SCAN (500 eV) from distorted starts and from the neighbouring charges' structures, and then in HSE06 (450 eV) from the best of those, at Γ. Spin–orbit coupling and zero-point motion are left out. Charged cells have Kumagai and Oba's correction, and vertical levels that of Gake et al., both in our own code, with the film's dielectric constants from perturbation theory in r²SCAN, at Γ in one to three of its cells.", "known_error": "In our tests, mostly on vacancies, H and main-group guests in oxides and nitrides, a site's thermodynamic level in HSE06 moved by 0.05 eV in VASP at the same structures (root mean square), by 0.2 in a cell four times as large, and by 0.2 with 60% more starts, which moved a mean of six sites by 0.1. Most hardly moved, and a few by 1 eV or more. Those starts moved HSE06's vertical levels by 0.4 eV, and formation energies in both HSE06 and r²SCAN by 0.2, apart from two sites in Si₃N₄. Where we compared them, HSE06's gaps of such cells lay from about 1.5 eV under measured ones (SiO₂ and AlN) to about 1 over (Nb₂O₅), so whether a level near an edge is in a real film's gap isn't settled.", "check_against_measurements": "In HSE06, eleven vertical levels in amorphous oxides were 0.9 eV from measured absorption, photoemission and detrapping energies (root mean square), which misses our bar of 0.6, though an absorption also has the attraction that these leave out. The error in a change was 1.2 eV, against 2.1 for predicting none. HSE06's thermodynamic levels in two silicate glasses failed against redox potentials in melts: under 80% of pairs were in order, and changes were worse than predicting none. A melt compensates each charge and these cells don't, and the errors follow the defect's charge, by about 1 eV for each unit.", "definitions": "A level is the Fermi level at which two relaxed charges are equal in energy, whatever barrier lies between them. A vertical level keeps the atoms of its first charge, and has no attraction between electron and hole. Each method's edges are its own highest filled and lowest empty levels of the same cell with nothing added. They can be tail states, and they and the film's own traps can lie on the miscoordinated atoms that a fast quench leaves. U is the level at which a charge gains an electron less that at which it loses one. It is given only at sites where every carrier is on or beside the defect, and the spin on the Mo changes in both steps with no bond between anions made or broken, so its mean needn't be the difference of the mean levels. A carrier counts as spread if under about half of it lies in a sphere of 15 atoms' volume. So small a cell can't hold a shallow, hydrogen-like state. A state with no unpaired electron is spin-restricted. Each method has its own state of each charge, which is the lowest that it found, except that one with a spread carrier has to be 0.7 eV lower to count, and one with a carrier trapped elsewhere 0.5 eV. Charges that weren't tried can be lower, as the film itself can trap further carriers. A bond is any contact within 0.45 Å of the covalent radii's sum that no third atom bridges at over 80°. Formation energies have the Fermi level at the method's own valence edge, and exchange atoms with bcc Mo and ω-Ti. They leave out what the glass itself gained, where undoing the defect shows a gain. If the Mo held all the change, its formal valence would be the charge plus 4. An atom's spin or share is that in its Voronoi cell.", "charges_tried": ["+2", "+1", "0", "−1"], "site": "3 of 6", "place_angstrom": [5.78, 3.96, 9.72], "bonds_of_the_Ti_that_was_there_in_r2scan": "O at 1.77, O at 1.93, O at 1.96, O at 2.02, O at 2.15, O at 2.16, O at 2.70 Å", "the_host_cells_atoms_by_number_of_bonds_in_r2scan": {"O": {"2": 15, "3": 51, "4": 6}, "Ti": {"5": 11, "6": 23, "7": 2}}, "structure_before_relaxing_made_from_the_r2scan_host": {"lattice_angstrom": [[10.487, 0.106, 0.014], [0.114, 10.981, 0.241], [0.017, 0.239, 10.713]], "positions_angstrom": {"O1": [6.76, 10.45, 10.22], "O2": [5.53, 4.83, 2.28], "O3": [4.77, 5.55, 10.15], "O4": [4.25, 8.07, 8.54], "O5": [6.57, 1.28, 1.33], "O6": [2.35, 3.66, 6.35], "O7": [2.44, 10.53, 4.53], "O8": [7.01, 5.62, 9.1], "O9": [0.89, 9.74, 0.11], "O10": [2.96, 9.18, 2.09], "O11": [5.14, 6.14, 7.32], "O12": [2.54, 11.28, 7.85], "O13": [1.26, 11.02, 2.43], "O14": [10.51, 5.24, 1.99], "O15": [5.25, 8.4, 5.93], "O16": [8.03, 5.24, 6.68], "O17": [10.33, 3.77, 10.89], "O18": [1.51, 1.32, -0.18], "O19": [10.34, 4.93, 7.31], "O20": [3.52, 6.74, 1.22], "O21": [10.3, 7.32, 6.8], "O22": [0.78, 2.41, 7.95], "O23": [7.03, 9.34, 4.1], "O24": [3.74, 6.77, 4.85], "O25": [6.07, 3.58, 7.82], "O26": [4.7, 3.18, 0.64], "O27": [0.74, 2.7, 3.22], "O28": [9.84, 6.08, 9.46], "O29": [2.83, 9.12, 6.83], "O30": [0.33, 7.08, 0.6], "O31": [8.21, 10.33, 1.95], "O32": [8.21, 3.77, 2.57], "O33": [4.35, 1.87, 6.59], "O34": [9.52, 1.55, 1.7], "O35": [2.28, 6.34, 6.64], "O36": [9.49, 0.78, 10.05], "O37": [1.32, 7.17, 3.48], "O38": [3.7, 0.89, 0.93], "O39": [1.83, 5.41, 9.43], "O40": [3.73, 10.24, 10.18], "O41": [3.15, 4.97, 3.31], "O42": [10.23, 10.97, 6.58], "O43": [1.46, 1.49, 5.5], "O44": [0.58, 9.13, 5.17], "O45": [6.75, 1.93, 5.93], "O46": [3.51, 2.12, 3.72], "O47": [2.32, 4.02, 0.86], "O48": [6.95, 8.31, 8.52], "O49": [8.75, 9.08, 10.48], "O50": [0.47, 4.95, 4.96], "O51": [6.54, 6.06, 4.81], "O52": [5.69, 9.83, 1.75], "O53": [7.14, 3.56, 0.11], "O54": [5.52, 7.39, 3.0], "O55": [8.14, 7.61, 2.1], "O56": [1.34, 7.93, 8.83], "O57": [5.59, 1.83, 9.49], "O58": [9.43, 2.62, 5.8], "O59": [5.1, 4.12, 5.14], "O60": [5.49, 11.17, 4.68], "O61": [5.88, 7.73, 0.26], "O62": [5.42, 10.62, 7.65], "O63": [3.34, 3.02, 9.01], "O64": [6.24, 2.22, 3.41], "O65": [7.73, 0.83, 7.91], "O66": [9.6, 9.26, 8.29], "O67": [8.37, 7.79, 5.57], "O68": [8.86, 3.25, 8.81], "O69": [8.22, 0.63, 4.18], "O70": [10.38, 9.05, 2.5], "O71": [9.11, 6.4, 3.88], "O72": [7.87, 10.01, 6.6], "Ti73": [10.1, 7.09, 2.41], "Ti74": [6.88, 0.27, 3.06], "Ti75": [0.61, 5.41, 10.81], "Ti76": [2.98, 2.71, 10.76], "Ti77": [8.49, 1.1, 5.98], "Ti78": [5.48, 0.38, 0.22], "Ti79": [4.95, 5.67, 3.89], "Ti80": [7.42, 7.51, 3.91], "Ti81": [9.43, 6.11, 5.74], "Ti82": [3.8, 7.49, 6.71], "Ti83": [4.58, 8.16, 1.65], "Ti84": [1.9, 1.37, 3.67], "Ti85": [1.07, 6.27, 8.04], "Ti86": [3.83, 9.94, 8.34], "Ti87": [7.85, 9.9, 8.75], "Ti88": [0.51, 3.39, 6.18], "Ti89": [2.47, 10.56, 0.81], "Ti90": [1.44, 9.22, 3.44], "Ti91": [6.04, 1.59, 7.64], "Ti92": [1.59, 10.61, 6.23], "Ti93": [5.01, 2.14, 4.78], "Ti94": [0.11, 8.61, 9.93], "Ti95": [6.15, 4.94, 6.49], "Ti96": [5.8, 7.1, 9.22], "Ti97": [2.7, 2.28, 7.46], "Ti98": [3.92, 4.97, 1.14], "Ti99": [9.79, -0.08, 1.13], "Ti100": [6.17, 9.84, 5.77], "Ti101": [9.58, 9.05, 6.4], "Ti102": [9.91, 3.35, 2.09], "Ti103": [6.61, 3.27, 1.87], "Ti104": [2.11, 5.84, 4.5], "Ti105": [8.69, 4.97, 8.52], "Ti106": [7.34, 8.94, 0.95], "Ti107": [10.29, 2.3, 9.58], "Mo108": [5.78, 3.96, 9.72]}}, "gap_in_hse06_ev": 4.27, "gap_in_r2scan_ev": 3.01, "levels": [{"charges": "+2/+1", "above_valence_edge_in_hse06_ev": 2.62, "below_conduction_edge_in_hse06_ev": 1.64, "above_valence_edge_in_r2scan_ev": 2.05}, {"charges": "+1/0", "above_valence_edge_in_hse06_ev": 3.4, "below_conduction_edge_in_hse06_ev": 0.87, "above_valence_edge_in_r2scan_ev": 2.67}, {"charges": "0/−1", "above_valence_edge_in_hse06_ev": 3.94, "below_conduction_edge_in_hse06_ev": 0.33, "above_valence_edge_in_r2scan_ev": 2.95}], "vertical_levels": [{"from_charge": "+2", "to_charge": "+1", "above_valence_edge_in_hse06_ev": 3.55, "below_conduction_edge_in_hse06_ev": 0.72}, {"from_charge": "+1", "to_charge": "+2", "above_valence_edge_in_hse06_ev": 1.69, "below_conduction_edge_in_hse06_ev": 2.58}, {"from_charge": "0", "to_charge": "+1", "above_valence_edge_in_hse06_ev": 2.34, "below_conduction_edge_in_hse06_ev": 1.93}, {"from_charge": "−1", "to_charge": "0", "above_valence_edge_in_hse06_ev": 2.41, "below_conduction_edge_in_hse06_ev": 1.86}], "u_by_charge_in_hse06_ev": {"+1": 0.78, "0": 0.54}, "states_in_hse06": [{"charge": "+2", "unpaired_electrons": 0, "lowest_of_the_charges_tried_at_fermi_levels": "below 2.62 eV", "formation_energy_in_r2scan_ev": -0.37, "correction_included_in_hse06_ev": 0.33, "bonds_of_the_added_Mo": "O at 1.72, O at 1.82, O at 1.89, O at 2.02, O at 2.08, O at 2.10, O at 2.59 Å", "unpaired_electrons_tried_in_either_method": [0], "starts": {"HSE06": 1, "r²SCAN": 6}, "largest_force_ev_per_angstrom": 0.015, "relaxed_positions_of_atoms_that_moved_over_0.15_angstrom": {"Ti98": [3.83, 4.89, 1.32]}}, {"charge": "+1", "unpaired_electrons": 1, "carriers": "on or beside the defect", "lowest_of_the_charges_tried_at_fermi_levels": "above 2.62 eV and below 3.40 eV", "formation_energy_in_r2scan_ev": 1.68, "correction_included_in_hse06_ev": 0.12, "bonds_of_the_added_Mo": "O at 1.80, O at 1.89, O at 1.95, O at 2.03, O at 2.09, O at 2.10 Å", "atoms_with_most_spin": [{"atom": "Mo108", "spin": 0.77}], "unpaired_electrons_tried_in_either_method": [1], "starts": {"HSE06": 1, "r²SCAN": 7}, "largest_force_ev_per_angstrom": 0.017, "relaxed_positions_of_atoms_that_moved_over_0.15_angstrom": {"O40": [3.6, 10.18, 10.11]}}, {"charge": "0", "unpaired_electrons": 2, "carriers": "on or beside the defect", "lowest_of_the_charges_tried_at_fermi_levels": "above 3.40 eV and below 3.94 eV", "formation_energy_in_r2scan_ev": 4.35, "bonds_of_the_added_Mo": "O at 1.91, O at 1.99, O at 2.00, O at 2.05, O at 2.11, O at 2.15, O at 2.56 Å", "atoms_with_most_spin": [{"atom": "Mo108", "spin": 1.5}], "other_minima": [{"uncorrected_energy_over_this_in_hse06_ev": 0.56, "unpaired_electrons": 0}], "unpaired_electrons_tried_in_either_method": [0, 2], "starts": {"HSE06": 3, "r²SCAN": 8}, "largest_force_ev_per_angstrom": 0.054}, {"charge": "−1", "unpaired_electrons": 3, "carriers": "on or beside the defect", "lowest_of_the_charges_tried_at_fermi_levels": "above 3.94 eV", "formation_energy_in_r2scan_ev": 7.31, "correction_included_in_hse06_ev": -0.05, "bonds_of_the_added_Mo": "O at 1.99, O at 2.05, O at 2.06, O at 2.08, O at 2.10, O at 2.20 Å", "atoms_with_most_spin": [{"atom": "Mo108", "spin": 2.18}], "other_minima": [{"uncorrected_energy_over_this_in_hse06_ev": -0.3, "unpaired_electrons": 3, "carriers": "some trapped elsewhere in the film"}, {"uncorrected_energy_over_this_in_hse06_ev": -0.19, "unpaired_electrons": 1, "carriers": "some trapped elsewhere in the film"}, {"uncorrected_energy_over_this_in_hse06_ev": -0.1, "unpaired_electrons": 1, "carriers": "some trapped elsewhere in the film"}, {"uncorrected_energy_over_this_in_hse06_ev": 0.68, "unpaired_electrons": 3}], "unpaired_electrons_tried_in_either_method": [1, 3], "starts": {"HSE06": 5, "r²SCAN": 11}, "largest_force_ev_per_angstrom": 0.043, "relaxed_positions_of_atoms_that_moved_over_0.15_angstrom": {"O8": [7.19, 5.92, 9.08], "O20": [3.53, 6.73, 1.4], "O26": [4.58, 3.13, 0.82], "O41": [3.11, 4.91, 3.49], "O48": [6.89, 8.47, 8.52], "O53": [6.94, 3.65, 0.05], "O57": [5.48, 1.63, 9.4], "Mo108": [5.33, 3.67, 9.65]}}]}